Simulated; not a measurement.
{"material": "amorphous Ca₀.₉Sc₀.₁O₁.₀₅ on Ge", "family": "amorphous insulators on silicon, germanium and other cubic channels", "design": {"channel": "Ge", "host": "Ca", "guest": "Sc", "share": 0.1, "nitrogen": 0}, "what": "one cell of amorphous Ca₀.₉Sc₀.₁O₁.₀₅", "formula": "Ca50Sc6O59", "method": "Quenched from the melt with the learned potential PET-MAD, which also gave the vibrations, and relaxed with its cell in r²SCAN (our DFT code). The gap with vibrations is from one snapshot, so its difference from the gap at rest is noisy. A gap is at Γ. It passes over one filled level for every 20 anions, and up to as many empty ones that are spread over fewer than ten atoms. Our DFT code is version 0.2.0, and VASP is version 6.6.1, in our patched build r10. PET-MAD gives forces in two ways, as the gradient of its energy and by a quicker direct prediction, which needn't agree with it. This cell was quenched with the gradient, and the glasses in the method's own check against measurements with the direct forces. The optical permittivity is from r²SCAN in VASP.", "check_against_measurements": {"summary": "This method failed its check, against internal photoemission from one group on 12 channels and photoemission from seven groups on silicon. Between channels, a change in the insulator's conduction edge over the channel's valence edge was 0.68 eV off (root mean square), where 0.5 was allowed and predicting no change gives 0.70. A change of insulator was 0.69 eV off for electrons, against 0.64, and 0.87 for holes, against 0.92. Without silica, both were about twice as far off as predicting no change. Against internal photoemission, the conduction edges of insulators other than silica lay 0.5 eV too low on silicon, on average, and 0.5 eV too high on germanium. Barriers for holes were 0.7 eV too high on average, and Al₂O₃'s and HfO₂'s on silicon 0.9 to 2.3 eV too high. Nine of the alloy channels weren't compared, SiGe among them. The channel's gap, which the barrier for electrons subtracts, is unchecked, as are the density, the permittivity and the bonds.", "properties": {}}, "caveats": ["By our own rule, a cell is partly crystallised if its cations' strongest Bragg peak is over half a perfect crystal's. Glassy ones have 0.15 to 0.4 of it, and some lie between.", "The hybrid's gaps of these glasses can miss those of real films by about 2 eV either way. Silica's is 9.9 eV against a measured 8.9 (Afanas'ev and Stesmans, 2000)."], "quench_ps": 14.1, "partly_crystallised": false, "density_g_cm3": 2.96, "optical_permittivity_zz": 3.396, "gap_ev": {"r2scan": 3.259, "hse06": 4.163, "dielectric_dependent_pbe0": 5.266, "dielectric_dependent_pbe0_with_vibrations": 5.085}, "cations": {"Ca": {"anions_around": 5.04, "median_bond_angstrom": 2.326}, "Sc": {"anions_around": 5.0, "median_bond_angstrom": 2.07}}, "largest_force_left_ev_angstrom": 0.034, "structure_from_learned_potential": {"lattice_angstrom": [[12.193, 0.0, 0.0], [0.0, 12.193, 0.0], [0.0, 0.0, 12.193]], "sites_fractional": [["O", 0.7123, 0.1748, 0.3429], ["Ca", 0.0517, 0.9827, 0.3049], ["Ca", 0.9016, 0.0806, 0.906], ["O", 0.2728, 0.2695, 0.1084], ["Ca", 0.4016, 0.546, 0.6641], ["O", 0.9734, 0.1588, 0.731], ["Ca", 0.1325, 0.1457, 0.1094], ["Ca", 0.0654, 0.5781, 0.9981], ["O", 0.1317, 0.8282, 0.3774], ["O", 0.8407, 0.2553, 0.9084], ["O", 0.7489, 0.6583, 0.4286], ["O", 0.4211, 0.3592, 0.5983], ["O", 0.8281, 0.9628, 0.7554], ["O", 0.0086, 0.3834, 0.4348], ["O", 0.2908, 0.8717, 0.5753], ["Ca", 0.1991, 0.4339, 0.1803], ["Ca", 0.8065, 0.4201, 0.0143], ["O", 0.7146, 0.2999, 0.1217], ["Sc", 0.4256, 0.2486, 0.1523], ["Ca", 0.8218, 0.1536, 0.1743], ["Ca", 0.0129, 0.5591, 0.7305], ["Ca", 0.9597, 0.8198, 0.7901], ["Ca", 0.0826, 0.6997, 0.2371], ["Ca", 0.1397, 0.5072, 0.4426], ["Ca", 0.1252, 0.8621, 0.0026], ["Sc", 0.3105, 0.3304, 0.9454], ["Ca", 0.5568, 0.4569, 0.0551], ["Ca", 0.3011, 0.5947, 0.9116], ["Ca", 0.7946, 0.8361, 0.3638], ["Ca", 0.1958, 0.0248, 0.5254], ["O", 0.2933, 0.2086, 0.836], ["O", 0.7214, 0.5822, 0.0791], ["Sc", 0.5271, 0.8068, 0.2762], ["O", 0.6336, 0.7912, 0.6057], ["O", 0.9075, 0.7569, 0.2352], ["Ca", 0.1569, 0.0821, 0.8067], ["O", 0.1927, 0.2068, 0.5699], ["O", 0.4666, 0.0978, 0.2025], ["O", 0.9359, 0.8369, 0.9693], ["Ca", 0.9454, 0.3817, 0.2602], ["O", 0.6594, 0.4232, 0.9008], ["Ca", 0.2643, 0.3246, 0.6963], ["O", 0.1905, 0.7022, 0.0657], ["O", 0.7508, 0.0428, 0.0291], ["Ca", 0.6752, 0.9544, 0.8662], ["O", 0.9999, 0.2109, 0.2212], ["O", 0.499, 0.6531, 0.2934], ["O", 0.4823, 0.3758, 0.2373], ["Ca", 0.6585, 0.231, 0.9583], ["Ca", 0.5761, 0.7158, 0.7668], ["Ca", 0.5797, 0.9887, 0.1021], ["Ca", 0.4659, 0.9227, 0.5605], ["O", 0.8459, 0.3944, 0.6474], ["O", 0.0729, 0.9358, 0.6748], ["O", 0.7938, 0.448, 0.3226], ["Ca", 0.8169, 0.6841, 0.9451], ["O", 0.0634, 0.1447, 0.9466], ["Ca", 0.3911, 0.4994, 0.3582], ["Ca", 0.1086, 0.2288, 0.3819], ["O", 0.6694, 0.8414, 0.2031], ["O", 0.3924, 0.7198, 0.7988], ["Ca", 0.5791, 0.6427, 0.4981], ["Ca", 0.7968, 0.2377, 0.7299], ["O", 0.3893, 0.6156, 0.5042], ["Sc", 0.9399, 0.0309, 0.6334], ["Ca", 0.7907, 0.6136, 0.2489], ["Ca", 0.342, 0.677, 0.1624], ["Sc", 0.8144, 0.0784, 0.4228], ["O", 0.244, 0.3724, 0.3626], ["O", 0.3615, 0.4407, 0.8243], ["O", 0.6044, 0.2173, 0.7744], ["O", 0.6536, 0.7812, 0.9214], ["Ca", 0.8114, 0.7102, 0.5895], ["O", 0.2493, 0.9334, 0.8761], ["Ca", 0.76, 0.5016, 0.7669], ["O", 0.4347, 0.8921, 0.3739], ["Ca", 0.8633, 0.4875, 0.4862], ["O", 0.5118, 0.0007, 0.9395], ["O", 0.9857, 0.0888, 0.4779], ["Ca", 0.5887, 0.7063, 0.0702], ["O", 0.109, 0.6943, 0.8152], ["O", 0.099, 0.3972, 0.7211], ["O", 0.4412, 0.599, 0.0343], ["Ca", 0.6593, 0.3395, 0.2869], ["O", 0.4427, 0.8395, 0.1355], ["Ca", 0.5309, 0.3849, 0.7727], ["O", 0.682, 0.9668, 0.4495], ["O", 0.4706, 0.2929, 0.9998], ["Ca", 0.2362, 0.8118, 0.739], ["O", 0.5903, 0.5535, 0.6789], ["Ca", 0.4, 0.8569, 0.9428], ["Sc", 0.7151, 0.9408, 0.6133], ["O", 0.0304, 0.5179, 0.1764], ["O", 0.7782, 0.1089, 0.5876], ["O", 0.873, 0.8777, 0.5443], ["O", 0.24, 0.6015, 0.3012], ["Ca", 0.0465, 0.8007, 0.5301], ["Ca", 0.3143, 0.9806, 0.2429], ["Ca", 0.0159, 0.2889, 0.6015], ["Ca", 0.594, 0.1665, 0.6001], ["O", 0.5783, 0.9981, 0.694], ["Ca", 0.8421, 0.8875, 0.1239], ["O", 0.4572, 0.1048, 0.5045], ["O", 0.9962, 0.6233, 0.5467], ["Ca", 0.3008, 0.7584, 0.4285], ["O", 0.2151, 0.0847, 0.3525], ["O", 0.8632, 0.9983, 0.2813], ["Ca", 0.0188, 0.3214, 0.875], ["Ca", 0.5554, 0.0636, 0.3603], ["Ca", 0.4522, 0.1072, 0.8139], ["O", 0.8401, 0.6726, 0.7624], ["O", 0.9248, 0.5045, 0.9024], ["Ca", 0.3437, 0.2457, 0.4676], ["O", 0.1504, 0.9659, 0.1485], ["O", 0.1924, 0.4445, 0.9858]]}, "structure_after_r2scan": {"lattice_angstrom": [[11.953, 0.137, 0.037], [0.137, 12.133, 0.183], [0.037, 0.183, 12.452]], "sites_fractional": [["O", 0.7142, 0.1741, 0.3387], ["Ca", 0.058, 0.9828, 0.3096], ["Ca", 0.8982, 0.0745, 0.9078], ["O", 0.2705, 0.267, 0.1042], ["Ca", 0.396, 0.5797, 0.6771], ["O", 0.9766, 0.1603, 0.7299], ["Ca", 0.1287, 0.1485, 0.1077], ["Ca", 0.0629, 0.5761, 0.003], ["O", 0.1188, 0.816, 0.3772], ["O", 0.8395, 0.2551, 0.9033], ["O", 0.7508, 0.6583, 0.436], ["O", 0.4465, 0.313, 0.6065], ["O", 0.8256, 0.9694, 0.7564], ["O", 0.0082, 0.3851, 0.4324], ["O", 0.2792, 0.8594, 0.5708], ["Ca", 0.2086, 0.4313, 0.1809], ["Ca", 0.8065, 0.4187, 0.0104], ["O", 0.7132, 0.303, 0.1207], ["Sc", 0.4264, 0.2481, 0.1467], ["Ca", 0.8211, 0.153, 0.1767], ["Ca", 0.019, 0.5565, 0.7326], ["Ca", 0.9554, 0.8209, 0.7906], ["Ca", 0.075, 0.6951, 0.2352], ["Ca", 0.1431, 0.5058, 0.4376], ["Ca", 0.1252, 0.8753, 0.0059], ["Sc", 0.3109, 0.3353, 0.9409], ["Ca", 0.5547, 0.4597, 0.0493], ["Ca", 0.2975, 0.6015, 0.9089], ["Ca", 0.806, 0.8321, 0.3679], ["Ca", 0.1911, 0.0272, 0.5289], ["O", 0.2873, 0.2155, 0.8361], ["O", 0.7197, 0.5808, 0.0756], ["Sc", 0.5277, 0.8, 0.2746], ["O", 0.6308, 0.7927, 0.604], ["O", 0.8952, 0.7436, 0.2294], ["Ca", 0.1559, 0.0857, 0.8055], ["O", 0.1964, 0.2067, 0.5713], ["O", 0.4705, 0.0974, 0.2031], ["O", 0.9341, 0.8452, 0.9677], ["Ca", 0.9388, 0.3869, 0.2619], ["O", 0.6568, 0.4256, 0.8989], ["Ca", 0.2736, 0.3262, 0.6908], ["O", 0.181, 0.707, 0.0632], ["O", 0.7501, 0.0461, 0.0325], ["Ca", 0.6705, 0.9642, 0.8639], ["O", 0.9989, 0.2152, 0.2238], ["O", 0.5217, 0.6413, 0.2823], ["O", 0.4745, 0.3786, 0.2255], ["Ca", 0.6581, 0.2318, 0.9579], ["Ca", 0.5922, 0.7189, 0.7687], ["Ca", 0.5784, 0.9874, 0.1001], ["Ca", 0.4629, 0.9147, 0.5614], ["O", 0.8457, 0.3959, 0.6485], ["O", 0.0763, 0.9387, 0.6832], ["O", 0.7819, 0.4502, 0.3271], ["Ca", 0.8125, 0.6903, 0.9498], ["O", 0.0611, 0.1351, 0.9485], ["Ca", 0.3982, 0.5015, 0.3512], ["Ca", 0.1088, 0.2297, 0.3798], ["O", 0.6699, 0.8443, 0.2082], ["O", 0.3982, 0.7253, 0.7924], ["Ca", 0.5806, 0.641, 0.5064], ["Ca", 0.7941, 0.2339, 0.7268], ["O", 0.3872, 0.6046, 0.5027], ["Sc", 0.94, 0.0323, 0.6359], ["Ca", 0.7578, 0.6167, 0.2541], ["Ca", 0.3347, 0.6825, 0.1548], ["Sc", 0.8183, 0.0784, 0.4234], ["O", 0.2501, 0.3707, 0.365], ["O", 0.3605, 0.4479, 0.8132], ["O", 0.6098, 0.2111, 0.7803], ["O", 0.6438, 0.7919, 0.9271], ["Ca", 0.8142, 0.7076, 0.5936], ["O", 0.2526, 0.9356, 0.8764], ["Ca", 0.7645, 0.5005, 0.7715], ["O", 0.4352, 0.8791, 0.3767], ["Ca", 0.8589, 0.4886, 0.4855], ["O", 0.5082, 0.0091, 0.9419], ["O", 0.9917, 0.0842, 0.48], ["Ca", 0.5842, 0.7074, 0.0725], ["O", 0.1138, 0.692, 0.8082], ["O", 0.1025, 0.3942, 0.7187], ["O", 0.438, 0.6089, 0.0281], ["Ca", 0.6536, 0.339, 0.2823], ["O", 0.4406, 0.8399, 0.1382], ["Ca", 0.5337, 0.3854, 0.7638], ["O", 0.6941, 0.9639, 0.4505], ["O", 0.4696, 0.2967, 0.9967], ["Ca", 0.2339, 0.8202, 0.7424], ["O", 0.5883, 0.557, 0.6793], ["Ca", 0.4097, 0.8573, 0.9378], ["Sc", 0.7143, 0.9431, 0.6137], ["O", 0.0382, 0.5127, 0.1772], ["O", 0.7775, 0.1103, 0.5842], ["O", 0.8787, 0.8749, 0.5596], ["O", 0.2452, 0.6029, 0.2968], ["Ca", 0.0568, 0.7982, 0.5413], ["Ca", 0.3197, 0.9838, 0.2444], ["Ca", 0.0188, 0.2925, 0.6011], ["Ca", 0.5794, 0.1711, 0.6016], ["O", 0.5709, 0.9954, 0.6952], ["Ca", 0.8425, 0.8884, 0.1278], ["O", 0.4602, 0.0912, 0.4957], ["O", 0.9961, 0.6223, 0.5547], ["Ca", 0.2954, 0.7542, 0.4261], ["O", 0.2181, 0.082, 0.3576], ["O", 0.8694, 0.9948, 0.2835], ["Ca", 0.0144, 0.3126, 0.8654], ["Ca", 0.5631, 0.0547, 0.3577], ["Ca", 0.4495, 0.1129, 0.8133], ["O", 0.8218, 0.6804, 0.77], ["O", 0.9284, 0.5019, 0.8994], ["Ca", 0.3477, 0.2361, 0.4667], ["O", 0.1541, 0.9687, 0.1535], ["O", 0.2037, 0.4553, 0.9897]]}, "run_times": ["r²SCAN and HSE06 on the channel's crystal in our DFT code (8 atoms): 44 s on 16 vCPUs (Intel Xeon).", "melt and quench of the insulator on the channel with PET-MAD, 10 runs (237 atoms): 529 to 1,147 s each on 16 vCPUs (AMD EPYC, Intel Xeon).", "r²SCAN relaxation of the stack in our DFT code, 10 runs (237 atoms): 375 to 648 s each on 16 vCPUs (AMD EPYC, Intel Xeon).", "melt, quench and vibrations of the glass with PET-MAD, on its energy's gradient, 6 runs (115 atoms): 4,518 to 4,684 s each on 4 vCPUs (AMD EPYC).", "r²SCAN relaxation of the glass in our DFT code, 6 runs (115 atoms): 84 to 730 s each on 16 vCPUs (AMD EPYC, Intel Xeon).", "levels of the glass in our DFT code, once with HSE06 and twice with dielectric-dependent PBE0, 6 runs (115 atoms): 312 to 742 s each on 16 vCPUs (AMD EPYC, Intel Xeon)."]}